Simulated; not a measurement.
{"formula": "Zn2PAt", "space_group": "I-42d", "property": "spin–orbit splittings at the band edges", "method": {"name": "r²SCAN with spin–orbit coupling", "program": "dft", "known_error": "In our tests on 11 semiconductors with no atom heavier than tellurium, r²SCAN's split-off energies were typically 5% under the measured ones (in Carrier and Wei, arXiv:cond-mat/0403409), while its gaps are usually too narrow, and its spin splittings have had only one test against measurement (Sakano et al., arXiv:1205.3005)."}, "notes": ["The bands, and so the gap, were made self-consistent with spin–orbit coupling, with no atom moved.", "The remaining notes are on the crystal's structure and ground state.", "Nearly all the compounds of At from which the hull is built are copies of like elements' compounds, so a missing competing phase is likelier than usual.", "Spin–orbit coupling, left out unless a result names it, is strong in At. In our r²SCAN tests it raised four astatides' formation energies by 0.2 eV per At atom, lowered KAtF₄'s by as much, and narrowed the astatides' gaps by up to 0.9 eV.", "The gap in r²SCAN+rVV10 is typically 20 to 30% too narrow, by our tests.", "With spin–orbit coupling a gap in r²SCAN+rVV10 is usually too narrow, so it needn't be nearer the real one than the gap without."], "values": {"r²SCAN_gap_without_the_coupling_eV": 1.8, "r²SCAN_gap_with_the_coupling_eV": 1.37, "valence_top_at": "Γ", "conduction_bottom_at": "Γ", "valence_split_off_energy_eV": 1.3, "valence_spin_splitting_meV": 0, "valence_spin_splitting_coefficient_α_eV_Å": "under 0.05", "conduction_spin_splitting_meV": 0, "conduction_spin_splitting_coefficient_α_eV_Å": "under 0.05"}, "structure": {"cell": {"a": 6.008, "c": 11.649}, "sites": [["Zn", "8d", 0.1526, 0.25, 0.125], ["P", "4a", 0, 0, 0], ["At", "4b", 0, 0, 0.5]], "relaxed_in": "r²SCAN+rVV10", "starting_structure": "a guess, made by putting other elements into another crystal's structure, with its cell estimated from like compounds, by learned potentials and a fit to DFT's volumes"}, "ground_state": {"method": "r²SCAN+rVV10", "program": "dft", "energy_above_hull_meV_per_atom": 0, "magnetic_order": "none"}, "notes_on_the_results": {"notes": ["Without the coupling, the valence edge at Γ has three levels within 252 meV. With it, the second pair of levels there lies 84 meV lower than the first, and the third 1.36 eV lower. That fits one threefold level which the crystal field has split, with a split-off energy of 1.30 eV, though the levels' orbitals weren't examined.", "Without the coupling, the conduction edge isn't a threefold level that lies clear of the other bands, so it gets no split-off energy.", "Spins at the valence edge: the band's two branches lie within 1 meV of each other. Near Γ they have no splitting that is linear in k, or one with a coefficient under 0.05 eV Å. The fit gives about 0.025, which is too small to be resolved here.", "Spins at the conduction edge: the band's two branches lie within 1 meV of each other. Near Γ they have no splitting that is linear in k, or one with a coefficient under 0.05 eV Å. The fit gives about 0.022, which is too small to be resolved here."]}, "run_times": {"this_property": ["r²SCAN single point, 2 runs (8 atoms): 16 s (75 k-points) and 29 s (200 k-points) on 4 vCPUs (Intel Xeon).", "r²SCAN single point with band energies, 2 runs (8 atoms, 75 k-points): 13 s (bands at 10 k-points) and 46 s (bands at 49 k-points) on 4 vCPUs (Intel Xeon).", "r²SCAN+SOC single point with band energies (8 atoms, 75 k-points, with a search for the band edges over many further k-points): 43 s on 16 vCPUs (AMD EPYC).", "Together these used 18 vCPU-minutes."]}}